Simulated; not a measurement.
{"title": "Ga(CH₃)₂* + H* → GaCH₃* + CH₄(g), at the two atoms of one dimer (Ge–Ga(CH₃)₂ and Ge–H) on otherwise H-covered Si(001)-2×1", "sort": "elimination from an adsorbed fragment", "process": "epitaxy on Si from the vapour, or its doping, pretreatment or contamination", "equation": "Ga(CH₃)₂* + H* → GaCH₃* + CH₄(g)", "surface": "H-covered Si(001)-2×1: rows of dimers, eight to a cell. Each dangling bond bears H, except at the reacting site. The site is the two atoms of one dimer (Ge and Ge), of which the first bears Ga(CH₃)₂ and the second H. In the equation, * marks a group on the surface.", "series": [{"series": "elimination from an adsorbed fragment, as the reaction changes (crystal: Si; face: (001)-2×1; cover of the other sites: H; site: the two atoms of one dimer; site's atoms: Ge and Ge)", "what_changes": "the reaction", "here": "Ga(CH₃)₂* + H* → GaCH₃* + CH₄(g), at the two atoms of one dimer (Ge–Ga(CH₃)₂ and Ge–H)"}, {"series": "elimination from an adsorbed fragment, as the site's atoms change (reaction: Ga(CH₃)₂* + H* → GaCH₃* + CH₄(g); crystal: Si; face: (001)-2×1; cover of the other sites: H; site: the two atoms of one dimer)", "what_changes": "the site's atoms", "here": "at the two atoms of one dimer (Ge–Ga(CH₃)₂ and Ge–H)"}, {"series": "elimination from an adsorbed fragment, as the face changes (reaction: Ga(CH₃)₂* + H* → GaCH₃* + CH₄(g); crystal: Si; cover of the other sites: H; site's atoms: Ge and Ge)", "what_changes": "the face", "here": "(001)-2×1, at the two atoms of one dimer (Ge–Ga(CH₃)₂ and Ge–H)"}, {"series": "elimination from an adsorbed fragment, as the site changes (reaction: Ga(CH₃)₂* + H* → GaCH₃* + CH₄(g); crystal: Si; face: (001)-2×1; cover of the other sites: H; site's atoms: Ge and Ge)", "what_changes": "the site", "here": "at the two atoms of one dimer (Ge–Ga(CH₃)₂ and Ge–H)"}], "method": {"slab": "The slab has 7 atomic layers, and was built at the bulk's r²SCAN+rVV10 lattice constants. Its lowest two layers are held, as is the underside's ending of H. The top's reconstruction and cover were chosen, and weren't tested against others. For this record DFT relaxed all but the 64 held atoms of the slab's 168 (GaGe₂Si₁₁₀C₂H₅₃), in a periodic cell of 15.37 by 15.37 Å at 90° (2.36 nm²) that is 27.5 Å high. Any DFT that went into making the slab beforehand, as for its lattice constants, was done in our DFT code, another plane-wave PAW code.", "dft": "Plane-wave PAW DFT in VASP 6.6.1, with a cutoff of 500 eV, the single k-point (0.25, 0.25), Gaussian smearing of 0.02 eV and a dipole correction. Each gas is one molecule in a box, at the same cutoff. The PAW datasets are VASP's C_GW_new, Ga_d, Ge_d, H_GW and Si, whose projectors are applied in real space on slabs. Structures were converged on r²SCAN+rVV10's own forces, to 0.03 eV/Å unless a doubt says otherwise, by our optimiser, in which a learned potential only chooses the next point. Each energy is then a single point from a fresh start, with its total moment held at a whole number. Where a closed shell on a slab had orbitals that polarise easily, or a narrow gap, a start with opposed moments was tried too, and a triplet if that won, if the gap was narrow or, in r²SCAN+rVV10, if one atom had filled and empty levels close together. A molecule with a small gap was tried at other total moments. Other methods began from r²SCAN+rVV10's moments, and on a slab kept an open shell's total. The lowest state is given, and that search can miss a lower one. The values in HSE06-D3(BJ), rev-vdW-DF2 and RPBE are such single points on r²SCAN+rVV10's structures, and not those methods' own minima or saddles. RPBE has no dispersion term, so can put a state that dispersion binds, as it does a large adsorbed molecule, far too high. Short launches in RPBE start each run, seed its spins, and print the charges of r²SCAN+rVV10's orbitals, which they then hold still. Their energies and forces, of which VASP can warn, aren't used.", "search": "Paths were searched with the potential PET-MAD (PET-MAD-S 1.6, learned from r²SCAN without spin), with D3(BJ) added. From 4 choices of reacting atoms it relaxed 112 poses with the bonds half made, tried to climb from 16 of them to saddles, and drove the bonds from 10 other starts, and found 13 paths, repeats included. The choices were of these sorts: the group's CH₃ leaves with the other site's H; the group's CH₃ leaves with the other site's H, and its Ga atom bonds to that site. 3 of the lowest paths were then tried in DFT. The record gives one that runs downhill from the gas if there is one, and otherwise the lowest, preferring those without side reactions. Each saddle has a negative curvature in DFT, and was followed down on both sides. A lower path, or another reaction altogether, may exist.", "clusters": "A value “on a cluster” is the slab's in HSE06-D3(BJ), plus the named method's less HSE06-D3(BJ)'s on C2H15GaGe2Si2, which is cut from each structure around the reacting atoms, with H on its 8 cut bonds. A gas is its own cluster. Those runs are PySCF's, all-electron and scalar-relativistic (X2C), with density fitting and no counterpoise correction. The functionals are in x2c-TZVPPall with added diffuse functions, and the VV10 and rVV10 terms are evaluated on densities that were converged without them. CCSD(T) is on restricted Hartree–Fock orbitals in x2c-TZVPPall, with a frozen core, and without the empty natural orbitals that MP2 and HSE06 hardly fill. MP2 adds those orbitals and the step to x2c-QZVPPall with diffuse functions, without extrapolating. Whatever the cluster leaves out, such as most of a molecule's binding by dispersion, stays the hybrid's. As a test of the cut, the change from r²SCAN+rVV10 to HSE06-D3(BJ) in the barrier differs by 0.05 eV between cluster and slab, or 3% of that value. In six other cases, ωB97M-V's values on a cluster lay a mean 0.07 eV (6%) from its values on the whole slab in our DFT code, mostly binding more, and 0.19 eV (25%) for one adsorption.", "zero_point_terms": "They are harmonic, from the vibrations of 14 atoms at and around the reacting bonds, with all the others held. Each is for r²SCAN+rVV10's own states, and needn't suit a method whose value is between others. DFT's are from central differences of 0.03 Å, which soften the turning of an X–H, so that a free H₂'s or HF's reads up to about 200i cm⁻¹. "}, "known_errors": ["This sort of step hasn't been checked against measurements. Where 17 of our saddles' energies from the gas were set against experiments, mostly for small molecules on silicon and metals, r²SCAN+rVV10 was off by 0.38 eV on average (70% of their mean size), and too low in 16. On the same structures the error was 0.30 eV (55%) in rev-vdW-DF2, 0.28 eV (51%) in RPBE. These checks, and any counts of repeated searches, are from calculations in our DFT code, another code. On our DFT code's structures for 81 cases, VASP's barriers and energies differed from that code's by a mean 0.016 eV in r²SCAN+rVV10 (1.4% of their mean size), by 0.009 eV or less in HSE06-D3(BJ) and RPBE (under 1%), and by 0.031 eV in rev-vdW-DF2 (3%). In the 38 quickest of 64 cases that were repeated whole, r²SCAN+rVV10's values differed by a median 0.013 eV (1%). But three of those searches ended with another path or site, and had values up to fourfold, or 1.5 eV, apart.", "In 94 random steps of this kind, a second search with two to four times the tries found a path more than 0.1 eV lower, or one with no barrier, in 6, where barriers averaged 1.0 eV. Six slower ones hadn't ended, and neither search can find a mechanism that wasn't among its routes.", "In our DFT code, a finer k-mesh moved barriers and reaction energies by under 0.01 eV on average (under 1%), and by 0.17 eV at most.", "Energies are electronic ones, extrapolated to no smearing, with no zero-point, thermal or entropy terms and no spin–orbit coupling. They hold for this slab and coverage, and the slab's size wasn't varied for this case."], "reacting_bonds": {"site_and_mechanism": "the group's CH₃ leaves with the other site's H", "bonds_to_form": ["C165–H159"], "bonds_to_break": ["Ga160–C165", "Ge12–H159"]}, "outcome": "One saddle was found on the path.", "values": [{"quantity": "barrier", "definition": "The energy of the saddle less that of the surface before the step. The path itself starts 0.05 eV above the latter, and no barrier between those two was calculated.", "eV": {"r²SCAN+rVV10": 1.68, "CCSD(T) on a cluster": 2.01, "HSE06-D3(BJ)": 1.82, "rev-vdW-DF2": 1.63, "RPBE": 1.8, "ωB97M-V on a cluster": 2.11}, "agreement": "The slab's 3 methods with dispersion span 0.19 eV, or 11% of r²SCAN+rVV10's value.", "zero_point_term_to_add_eV": {"r²SCAN+rVV10": -0.03}}, {"quantity": "reverse barrier", "definition": "The energy of the saddle less that of the path's end.", "eV": {"r²SCAN+rVV10": 1.27, "CCSD(T) on a cluster": 1.45, "HSE06-D3(BJ)": 1.29, "rev-vdW-DF2": 1.26, "RPBE": 1.43, "ωB97M-V on a cluster": 1.43}, "agreement": "The slab's 3 methods with dispersion span 0.03 eV, or 2% of r²SCAN+rVV10's value.", "zero_point_term_to_add_eV": {"r²SCAN+rVV10": -0.11}}, {"quantity": "reaction energy", "definition": "The energy of the products apart less that of the surface before the step. It's negative where the step releases energy. The surface after was relaxed from this path's end, and may not be in its lowest form.", "eV": {"r²SCAN+rVV10": 0.61, "CCSD(T) on a cluster": 0.74, "HSE06-D3(BJ)": 0.72, "rev-vdW-DF2": 0.51, "RPBE": 0.25, "ωB97M-V on a cluster": 0.86}, "agreement": "The slab's 3 methods with dispersion agree on the sign, and span 0.21 eV, or 34% of r²SCAN+rVV10's value. RPBE, without dispersion, has the same sign as r²SCAN+rVV10.", "zero_point_term_to_add_eV": {"r²SCAN+rVV10": 0.05}}, {"quantity": "reaction energy before anything leaves", "definition": "The energy of the path's end less that of the surface before the step.", "eV": {"r²SCAN+rVV10": 0.42, "CCSD(T) on a cluster": 0.56, "HSE06-D3(BJ)": 0.53, "rev-vdW-DF2": 0.37, "RPBE": 0.37, "ωB97M-V on a cluster": 0.67}, "agreement": "The slab's 3 methods with dispersion agree on the sign, and span 0.16 eV, or 38% of r²SCAN+rVV10's value. RPBE, without dispersion, has the same sign as r²SCAN+rVV10.", "zero_point_term_to_add_eV": {"r²SCAN+rVV10": 0.08}}, {"quantity": "desorption energy of what leaves", "definition": "The energy of the products apart less that of the path's end. It includes the surface's relaxation afterwards, and no barrier to it was searched for.", "eV": {"r²SCAN+rVV10": 0.19, "CCSD(T) on a cluster": 0.18, "HSE06-D3(BJ)": 0.19, "rev-vdW-DF2": 0.14, "RPBE": -0.12, "ωB97M-V on a cluster": 0.19}, "agreement": "The slab's 3 methods with dispersion agree on the sign, and span 0.05 eV, or 26% of r²SCAN+rVV10's value. RPBE, without dispersion, has the opposite sign to r²SCAN+rVV10.", "zero_point_term_to_add_eV": {"r²SCAN+rVV10": -0.03}}], "rate_constants": {"about": "log₁₀ of rates in s⁻¹ over one saddle at one site, by harmonic transition-state theory. Each takes its method's energies, and r²SCAN+rVV10's quantum vibrations of the atoms that the zero-point terms cover, with those under 50 cm⁻¹ raised to that. The spread is that of the methods with dispersion. It isn't the whole error, since tunnelling, other paths, anharmonic motion and the other atoms' entropy are left out. None is given where a barrier is too low for the theory, or from a molecule that the method binds by under 3kT. They haven't been checked against measurements, and aren't rates of growth or etching.", "tables": [{"of": "From the surface before the step over the saddle.", "rates": [{"celsius": 400, "log10_per_second": {"r²SCAN+rVV10": 0.1, "CCSD(T) on a cluster": -2.4, "HSE06-D3(BJ)": -1.0, "rev-vdW-DF2": 0.5, "RPBE": -0.8, "ωB97M-V on a cluster": -3.1}, "spread_in_decades": 3.6}, {"celsius": 600, "log10_per_second": {"r²SCAN+rVV10": 2.9, "CCSD(T) on a cluster": 1.0, "HSE06-D3(BJ)": 2.1, "rev-vdW-DF2": 3.2, "RPBE": 2.3, "ωB97M-V on a cluster": 0.5}, "spread_in_decades": 2.7}, {"celsius": 800, "log10_per_second": {"r²SCAN+rVV10": 4.7, "CCSD(T) on a cluster": 3.2, "HSE06-D3(BJ)": 4.0, "rev-vdW-DF2": 5.0, "RPBE": 4.2, "ωB97M-V on a cluster": 2.7}, "spread_in_decades": 2.3}, {"celsius": 1000, "log10_per_second": {"r²SCAN+rVV10": 5.9, "CCSD(T) on a cluster": 4.6, "HSE06-D3(BJ)": 5.4, "rev-vdW-DF2": 6.2, "RPBE": 5.5, "ωB97M-V on a cluster": 4.3}, "spread_in_decades": 1.9}]}]}, "notes": ["HSE06-D3(BJ)'s exact exchange is on VASP's coarser grid (PRECFOCK = Fast). "], "states": {"about": "All of these are r²SCAN+rVV10's, unless a key names another method. An atom's number is its place in the cell, and a bonded neighbour is any atom within about 1.3 times the sum of the covalent radii, which at a saddle can be a mere contact. Energies count from the surface before the step, with any arriving gas far away. An imaginary wavenumber is from DFT's curvature along a direction that the optimiser's model gave, so its size is roughly a lower limit. Stiff vibrations are the harmonic ones above 1300 cm⁻¹, of the atoms around the reacting bonds alone. A slab's gap and edges are those of the whole thin slab at its k-points, surface states and underside included, so they aren't the material's own. Those points omit Γ, so they can overstate even the slab's gap, and serve only to compare states. Where a molecule has no bound empty level, its LUMO is a state of its box. The dipole is the whole cell's, and is positive where its positive end is on top. Bader's charges are left out where their basins were doubtful, and on a slab with covalent bonds between like atoms, where their signs can mislead. Hirshfeld's are on another scale, and are usually several times smaller. ", "in_order": [{"state": "the surface before the step", "is": "a minimum", "energy_eV": 0.0, "lengths_Å": {"C165–H159": 5.71, "Ga160–C165": 1.96, "Ge12–H159": 1.54}, "bonded_neighbours_Å": {"Ge12": "H159 1.54, Si24 2.39, Si28 2.39, Ge11 2.51", "H159": "Ge12 1.54", "Ga160": "C161 1.96, C165 1.96, Ge11 2.43", "C165": "H168 1.09, H166 1.09, H167 1.10, Ga160 1.96"}, "hirshfeld_charges_e": {"Ge12": 0.05, "H159": -0.07, "Ga160": 0.39, "C165": -0.24}, "gap_eV": {"r²SCAN+rVV10": 1.98, "HSE06-D3(BJ)": 2.42}, "band_edges_from_the_vacuum_eV": {"r²SCAN+rVV10": {"highest_filled": -5.2, "lowest_empty": -3.21}, "HSE06-D3(BJ)": {"highest_filled": -5.45, "lowest_empty": -3.04}}, "dipole_e_Å": 0.45}, {"state": "the path's start", "is": "a minimum", "energy_eV": 0.05, "lengths_Å": {"C165–H159": 4.09, "Ga160–C165": 1.96, "Ge12–H159": 1.55}}, {"state": "the saddle", "is": "a saddle", "energy_eV": 1.68, "lengths_Å": {"C165–H159": 1.48, "Ga160–C165": 2.17, "Ge12–H159": 1.93}, "angles_deg": {"Ga160–C165–H159": 57, "Ge12–H159–C165": 158}, "imaginary_wavenumber_per_cm": 1216, "bonded_neighbours_Å": {"Ge12": "H159 1.93, Si24 2.39, Si28 2.40, Ge11 2.59, Ga160 2.79", "H159": "Ga160 1.84, Ge12 1.93", "Ga160": "H159 1.84, C161 1.95, C165 2.17, Ge11 2.37, Ge12 2.79", "C165": "H168 1.09, H167 1.09, H166 1.10, Ga160 2.17"}, "hirshfeld_charges_e": {"Ge12": -0.04, "H159": 0.0, "Ga160": 0.3, "C165": -0.17}, "gap_eV": {"r²SCAN+rVV10": 1.79, "HSE06-D3(BJ)": 2.16}, "dipole_e_Å": 0.65}, {"state": "the path's end", "is": "a minimum", "energy_eV": 0.42, "lengths_Å": {"C165–H159": 1.1, "Ga160–C165": 3.02, "Ge12–H159": 3.49}, "bonded_neighbours_Å": {"Ge12": "Si28 2.38, Si24 2.38, Ga160 2.41, Ge11 2.70", "H159": "C165 1.10", "Ga160": "C161 1.95, Ge11 2.41, Ge12 2.41", "C165": "H167 1.09, H168 1.09, H166 1.09, H159 1.10"}, "hirshfeld_charges_e": {"Ge12": -0.08, "H159": 0.03, "Ga160": 0.3, "C165": -0.15}, "gap_eV": {"r²SCAN+rVV10": 1.65, "HSE06-D3(BJ)": 2.0}, "dipole_e_Å": 0.67, "other_bonds_since_the_reactants": "Ge12–Ga160 formed"}, {"state": "the surface after the step", "is": "a minimum", "stiff_vibrations_per_cm": [1425, 1432, 3027, 3119, 3142], "bonded_neighbours_Å": {"Ge12": "Si28 2.38, Si24 2.39, Ga160 2.41, Ge11 2.69", "Ga160": "C161 1.95, Ge11 2.41, Ge12 2.41"}, "hirshfeld_charges_e": {"Ge12": -0.08, "Ga160": 0.3}, "gap_eV": {"r²SCAN+rVV10": 1.62, "HSE06-D3(BJ)": 1.99}, "band_edges_from_the_vacuum_eV": {"r²SCAN+rVV10": {"highest_filled": -4.83, "lowest_empty": -3.21}, "HSE06-D3(BJ)": {"highest_filled": -4.97, "lowest_empty": -2.99}}, "dipole_e_Å": 0.55, "other_bonds_since_the_reactants": "Ge12–Ga160 formed"}, {"state": "the leaving gas", "is": "a molecule of CH₄", "lengths_Å": {"C165–H159": 1.09}, "bonded_neighbours_Å": {"H159": "C165 1.09", "C165": "H167 1.09, H159 1.09, H168 1.09, H166 1.09"}, "hirshfeld_charges_e": {"H159": 0.04, "C165": -0.16}, "homo_lumo_gap_eV": {"r²SCAN+rVV10": 9.68, "HSE06-D3(BJ)": 10.15}}]}, "structures": {"about": "Positions in Å of the reacting groups and the atoms that hold them, with the vacuum along +z. The slab is periodic in its plane, so two bonded atoms may be printed a cell apart. The minima and saddles are r²SCAN+rVV10's.", "the path's start": "Ge11 8.30 7.68 15.10; Ge12 10.82 7.69 15.00; Si24 11.42 5.73 13.76; Si28 11.42 9.64 13.76; H159 11.41 7.68 16.43; Ga160 8.28 7.67 17.53; C161 8.45 5.94 18.44; C165 8.31 9.38 18.48; H166 7.34 9.88 18.38; H167 8.52 9.23 19.54; H168 9.06 10.05 18.05", "the saddle": "Ge11 8.35 7.69 14.95; Ge12 10.94 7.67 15.11; Si24 11.43 5.75 13.78; Si28 11.41 9.61 13.78; H159 10.65 8.32 16.90; Ga160 9.09 7.38 17.19; C161 9.46 5.93 18.45; C165 10.07 9.14 17.99; H166 9.36 9.11 18.82; H167 11.06 9.13 18.45; H168 9.92 10.07 17.44", "the path's end": "Ge11 8.26 7.68 15.03; Ge12 10.96 7.68 15.04; Si24 11.43 5.74 13.75; Si28 11.42 9.64 13.77; H159 10.23 9.63 17.84; Ga160 9.60 7.32 17.00; C161 9.60 6.36 18.69; C165 9.46 9.90 18.57; H166 8.47 9.55 18.25; H167 9.70 9.48 19.54; H168 9.44 10.99 18.62"}, "run_times": ["relaxations with the learned potential PET-MAD and D3(BJ) (168 atoms): 105 s on 8 vCPUs (AMD EPYC).", "search for the step's paths with the learned potential PET-MAD and D3(BJ) (168 atoms): 3,631 s on 16 vCPUs (AMD EPYC).", "single points of a molecule or a capped cluster in HSE06-D3(BJ), ωB97M-V, r²SCAN+rVV10, in a triple-zeta basis, in PySCF, 5 runs (5 to 22 atoms): 17 to 255 s each on 8 vCPUs (AMD EPYC).", "CCSD(T) of a molecule or a capped cluster in a triple-zeta basis, with MP2 in a quadruple-zeta one, in PySCF, 4 runs (17 to 22 atoms): 798 to 1,679 s each on 16 vCPUs (AMD EPYC).", "CCSD(T) of a molecule or a capped cluster in a triple-zeta basis, with MP2 in a quadruple-zeta one, in PySCF (5 atoms): 12 s on 8 vCPUs (AMD EPYC)."]}